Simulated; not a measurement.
{"material": "amorphous Zn₅₆Ge₃₀Sn₁₄ oxide", "nominal_atomic_percent": {"Ge": 12.3, "O": 59.02, "Sn": 5.74, "Zn": 22.95}, "how_its_cells_were_made": "The learned potential PET-MAD-S 1.6 cooled 6 melts of about 100 atoms (starting temperature 3100 to 3600 K) at 69 to 80 K/ps, with its pressure corrected to DFT's, to 45% of their starting temperature, and then to 300 K in a few ps. VASP, in r²SCAN+rVV10 without spin, then relaxed each glass's atoms and volume at 0 K. Springs kept the hot anions from pairing. So fast a quench leaves more disorder than a real glass has, and the composition may really crystallise or unmix.", "cell": "Number 6 of 6. One cell's values scatter about the glass's.", "atoms_in_the_cell": {"Ge": 13, "O": 59, "Sn": 5, "Zn": 23}, "structure": {"method": "A learned potential's quench, last relaxed in r²SCAN+rVV10 by our DFT code.", "cubic_cell_side_angstrom": 10.769, "positions_angstrom": {"Ge": [[5.65, 7.26, 3.43], [2.54, 8.91, 9.89], [4.29, 7.07, 6.02], [8.21, 2.57, 1.91], [2.54, 3.13, 7.94], [9.48, 10.73, 5.75], [6.9, 0.31, 0.22], [5.32, 3.77, 9.12], [8.42, 6.49, 4.26], [1.98, 6.3, 7.99], [8.64, 9.95, 8.6], [3.44, 9.6, 4.2], [10.34, 8.73, 0.59]], "O": [[0.77, 9.16, 9.98], [7.24, 7.84, 4.03], [8.89, 8.36, 1.83], [7.14, 0.04, 9.26], [2.7, 9.97, 8.48], [10.18, 4.23, 5.95], [8.73, 5.51, 2.84], [8.96, 2.63, 3.46], [5.67, 6.91, 7.0], [3.36, 5.75, 1.72], [6.5, 9.58, 1.11], [5.09, 4.28, 7.49], [5.26, 4.86, 10.47], [8.26, 5.9, 0.24], [7.96, 10.74, 6.67], [1.49, 3.45, 3.86], [2.08, 8.6, 3.67], [8.24, 0.95, 1.15], [9.23, 10.28, 4.07], [0.84, 5.8, 2.89], [2.72, 6.38, 6.39], [6.08, 6.71, 1.82], [3.19, 2.43, 1.56], [3.3, 8.15, 0.61], [2.92, 7.26, 9.11], [2.1, 4.68, 8.62], [9.87, 0.38, 8.43], [1.28, 2.02, 8.3], [9.84, 3.61, 8.84], [3.87, 2.68, 9.11], [4.13, 8.8, 5.74], [7.47, 5.25, 5.03], [4.77, 8.74, 3.18], [5.27, 0.92, 6.88], [3.03, 0.17, 5.27], [9.9, 6.99, 5.01], [0.46, 9.65, 1.81], [1.1, 0.78, 3.49], [7.04, 2.64, 6.11], [5.41, 1.16, 0.6], [6.05, 7.62, 9.95], [9.06, 3.57, 0.76], [4.68, 6.26, 4.48], [0.05, 9.63, 6.03], [2.99, 3.02, 6.31], [3.02, 10.53, 0.19], [0.81, 1.29, 0.12], [8.9, 9.14, 10.27], [6.55, 3.18, 2.05], [7.93, 5.53, 8.11], [0.3, 6.67, 7.81], [6.44, 0.51, 3.48], [0.23, 7.08, 0.62], [10.08, 1.6, 5.75], [4.4, 2.71, 4.13], [3.63, 0.06, 2.7], [8.53, 8.41, 7.77], [6.8, 2.86, 9.34], [0.8, 4.26, 0.75]], "Sn": [[1.74, 0.48, 1.66], [10.07, 5.49, 1.39], [2.23, 4.22, 2.17], [5.03, 1.72, 2.6], [7.46, 7.77, 0.53]], "Zn": [[0.38, 5.2, 4.65], [2.1, 7.26, 2.19], [6.53, 0.73, 5.36], [3.6, 1.53, 10.54], [4.98, 2.82, 6.02], [0.94, 0.23, 9.1], [0.05, 2.91, 10.33], [4.49, 9.54, 1.34], [10.72, 2.2, 3.98], [9.78, 5.2, 7.58], [8.2, 4.3, 9.65], [10.29, 2.39, 7.44], [10.16, 7.96, 6.69], [6.89, 1.57, 7.81], [0.36, 9.58, 3.9], [6.6, 4.92, 1.21], [7.03, 7.29, 8.33], [3.81, 10.46, 7.02], [4.29, 6.54, 10.75], [7.78, 9.82, 2.95], [6.63, 5.14, 6.71], [8.46, 3.51, 5.18], [2.59, 1.95, 4.68]]}}, "density": {"method": "The volume that VASP's r²SCAN+rVV10 gave after the learned potential's quench.", "known_error": "It was 4% from the measured density (root mean square) in 45 oxide glasses and dense films.", "g_per_cm3": 5.3}, "thermal_conductivity": {"method": "Calculated by the harmonic theory of Allen and Feldman, in r²SCAN+rVV10 without spin, by our plane-wave PAW DFT code. That relaxed the cell's atoms again at its volume, to 0.003 eV/Å, and found its force constants by perturbation theory, at 500 eV and Γ. They were interpolated to 4×4×4 wavevectors, with the long-ranged forces of the Born charges. A mode's diffusivity sums its couplings to the others by the heat flux, and we gave that sum's delta function a Gaussian's standard deviation of 1 meV, which is four spacings of the lower half of the modes. The modes have Bose–Einstein statistics, and the structure is frozen at every temperature. Anharmonicity, the long free paths of sound waves, any electrons' heat and a film's interfaces are left out.", "known_error": "It usually reads low, and it failed its check on films. For about 55 bulk oxide glasses at room temperature, it gave a median 0.8 of the measured value, and 0.65 to 1.1 for eight in ten. About a quarter of those were measured as diffusivities, which we multiplied by our own heat capacities. For 19 oxide and nitride films the median was 0.8 too, but that range was 0.5 to 1.6, and it predicted the changes between one laboratory's films no better than assuming none. In–Zn and In–Ga–Zn oxides read 0.45 to 0.75, and no oxide of Hf or Zr could be checked. Other temperatures are nearly unchecked, and the cold values can be much lower still, as Si₃N₄'s was at 100 K.", "cautions": ["Some of these results are doubtful; see the notes after them."], "at_300_k_w_per_m_k": 0.749, "along_x_y_and_z_at_300_k_w_per_m_k": [0.715, 0.796, 0.736], "by_temperature_w_per_m_k": {"100 K": 0.448, "150 K": 0.577, "200 K": 0.658, "250 K": 0.712, "300 K": 0.749, "400 K": 0.794, "500 K": 0.819, "600 K": 0.834}, "notes_on_the_results": {"cautions": ["In this cell, some interpolated modes away from Γ are imaginary, and are left out."]}}, "dielectric_response": {"method": "Perturbation theory in r²SCAN+rVV10 by our DFT code, on a shifted 2×2×2 mesh, with the ions' part from the harmonic modes at Γ. One soft mode can dominate that part in a cell.", "known_error": "These weren't themselves checked against measurements. In 356 oxide cells both constants were a median 2% above those of a method in VASP, whose static constant erred by about 25% against measured oxides. That one was 1.6 to 1.8 times too high for five of nine films with much La or Zr, and only 0.4 to 0.6 of the four highest measured constants, those of Nb₂O₅, SrTa₂O₆, LaLuO₃ and a bismuth borate.", "electronic_dielectric_constant": 3.73, "static_dielectric_constant": 15.2, "mean_born_charges_e": {"Ge": 3.44, "O": -1.93, "Sn": 3.82, "Zn": 2.18}}, "run_times": ["r²SCAN+rVV10 relaxation, perturbation theory with a field and Allen–Feldman sums in our DFT code (100 atoms): 686 s on 16 vCPUs (AMD EPYC)."]}